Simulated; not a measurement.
{"formula": "Zr2Cr2Si2C", "space_group": "C2/m", "property": "plasma frequency and Fermi velocity", "method": {"name": "r²SCAN", "program": "The DFT code and BoltzTraP2 26.3.1", "known_error": "In our tests on 28 metals, its plasma frequencies missed the measured ones by 13% in the median and were mostly too high, most of all in the magnets Fe and FeSn, at 1.7 and 2.6 times the measured."}, "notes": ["BoltzTraP2 interpolated the bands from 2350 irreducible k-points. The sums over the Fermi surface are at 300 K, without spin–orbit coupling. The plasma frequency is Drude's, unscreened. All electrons are taken to have one mean free path λ, which isn't calculated. Correlations that make electrons heavier are left out.", "These are the figures of the magnetic order that is given, and can change much with that order.", "The remaining notes are on the crystal's structure and ground state.", "r²SCAN puts the magnetic metals Cr, Fe and Co too low in energy beside many of their compounds, so one that has been made can seem unstable, most of all where that element is among its competing phases.", "r²SCAN can give a metal moments that are too large, or that the real one lacks, and can choose the wrong order."], "structure": {"cell": {"a": 10.231, "b": 3.652, "c": 6.574, "beta": 124.7}, "sites": [["Zr", "4i", 0.4308, 0, 0.7061], ["Cr", "4i", 0.2086, 0, 0.0858], ["Si", "4i", 0.1393, 0, 0.6652], ["C", "2a", 0, 0, 0]], "relaxed_in": "r²SCAN", "starting_structure": "a calculated one from the Alexandria database"}, "values": {"plasma_frequency_eV": 2.42, "rms_fermi_velocity_1e5_m_per_s": 2.83, "resistivity_times_mean_free_path_1e-16_ohm_m2": 25.6, "lowest_plasma_frequency_eV": 2.01, "highest_plasma_frequency_eV": 2.87, "resistivity_times_mean_free_path_along_best_axis_1e-16_ohm_m2": 19.2, "resistivity_times_mean_free_path_along_worst_axis_1e-16_ohm_m2": 35.5}, "ground_state": {"method": "r²SCAN", "program": "dft", "energy_above_hull_meV_per_atom": 68, "magnetic_order": "antiferromagnetic"}, "notes_on_the_results": {"notes": ["The plasma frequency is 2.87 eV at 8° from a, 2.31 along b and 2.01 at 8° from the normal to the ab plane, with a root mean square of 2.42. On their own k-mesh, these sums have 0.40 states per eV and atom at the Fermi level.", "The resistivity times λ is 19.2 × 10⁻¹⁶ Ω m² at 8° from a, 27.0 along b and 35.5 at 8° from the normal to the ab plane, with a harmonic mean of 25.6."]}, "run_times": {"this_property": ["r²SCAN single point with band energies, 11 runs (14 atoms, 540 k-points, spin-polarised): from 36 s (bands at 111 k-points) to 73 s (bands at 587 k-points) on 16 vCPUs (AMD EPYC), summing to 11 min.", "BoltzTraP2, band interpolation and Boltzmann transport, 4 runs (14 atoms, 12 bands): from 4 s (111 irreducible k-points) to 27 s (2,350 irreducible k-points) on 4 vCPUs (AMD EPYC), summing to 39 s.", "Together these used 2.9 vCPU-hours."]}}